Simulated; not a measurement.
{"pair": "Mn–Sr", "atomic_numbers": [25, 38], "series": ["Short-range repulsion between Mn and another atom", "Short-range repulsion between Sr and another atom"], "about": "The energy of two neutral atoms as they're pushed together, over that of the separate atoms in the same method. It sets how an ion scatters and slows in plasma etching, sputtering and implantation. Each value is that of the lowest electronic state found with the nuclei at rest. A real collision can be too fast to stay in that state, and can eject electrons, and in a solid the neighbours change the last few eV.", "method": "All-electron calculations in PySCF, spin-unrestricted, with scalar relativity (spin-free X2C), Gaussian nuclei, density fitting and no spin–orbit coupling. The basis is Dyall's uncontracted all-electron triple-zeta one, to which we added even-tempered diffuse functions, and d and f functions in its gaps. It has no counterpoise correction. Of the functionals, r²SCAN is the main one, and only ωB97M-V has a term for dispersion.", "search": "At each distance r²SCAN searched the spins and the numbers of filled σ, π, δ and φ orbitals, in the like double-zeta basis, with real orbitals and the symmetry C2v. It moved one electron at a time, tried the neighbouring distances' configurations and orbitals, and tried opposite spins on the two atoms. The other methods ranked up to twelve of its configurations within 2 eV of its lowest, in that basis. Its own lowest few and each of theirs were then run in the triple-zeta basis, where each method gives its lowest. They all start from r²SCAN's orbitals, so they can miss a state that it puts higher or lacks, as where Hartree–Fock would part the two spins further, or slide into another of the same symmetry. No solution's stability was tested, so one may be a saddle point, and too high. For each free atom, up to eight within 2 eV were run in every method. A d-block atom was also run from every high-spin filling of its s and d orbitals, and of their hybrids. Under about 100 eV, Hartree–Fock then made a like search of its own for the pair, and gives the lower of its two results. MP2 and CCSD(T) weren't run on that search's states.", "correlated_methods": "CCSD(T) is unrestricted MP2 in the triple-zeta basis, plus the difference between CCSD(T) and MP2 in the double-zeta one, without its highest empty orbitals. For the pair it's the lowest over the configurations that are lowest in r²SCAN, ωB97M-V or MP2. A run with an amplitude over 0.6 has broken down, and isn't counted, for the pair or for an atom. CCSD(T) also needs the same Hartree–Fock determinant in both bases. So under 100 eV it isn't given where a jump in the difference between their MP2 correlation energies suggests otherwise, as at about 0.2% of points. MP2 and CCSD(T) correlate the outer 35 of the 63 electrons, and are given only at distances where a gap still lies between those and the rest. In MP2 tests of four heavy pairs that freeze shallow shells, that raised the repulsion by up to 4% at 20 to 110 eV, and by up to 16% at a few eV.", "formulas": "ZBL, Kr–C and Molière aren't calculations of this pair. They're the general screened Coulomb formulas that simulators of sputtering and implantation use, with the last two on Firsov's screening length, as in SDTrimSP's manual (Mutzke et al., report IPP 2019-02).", "numerical_checks": "A sample of 89 pairs was searched again, about twice as widely. Atoms with open d shells are the hardest to search, and there is one such atom in 39 of those pairs, and two in 14. Of the sample's 1845 distances, the second search was over 0.05 eV lower at 5 (at worst by 0.08 eV, for Mg–La at 2.2 Å, or 4% of its energy of 2.11 eV), and the first at 4 (at worst by 0.12 eV, for Br–Zr at 2 Å, or 7.1% of its energy of -1.67 eV). At 24 test geometries of 12 pairs, a much finer grid, exact integrals on the same density, and dropping fewer nearly dependent functions each moved r²SCAN's repulsion by at most 0.004 eV, and at most 0.7%.", "lab_check": "This sort of pair hasn't been checked against measurements, which we have only for pairs of noble gases. Pairs of noble gases missed our check against 26 curves of 14 pairs, which were fitted to the scattering of fast beams between 1954 and 1974, and mostly come from one review (Leonas, Sov. Phys. Usp. 15, 266 (1973)). At the middles of those curves, from 0.4 to 78 eV, r²SCAN's closest approach is off by a mean 5.4% (the mark was 5%, the signed mean is +3.7% and the worst 13%), CCSD(T)'s by 5.4% and the ZBL formula's by 9.7%. In its changes between pairs, of a mean 0.61 Å, r²SCAN is off by 21% (the mark was a third), with the right sign in 219 of the 222 over 0.1 Å.", "doubts": ["Some of these results are doubtful; see the notes after them."], "free_atoms_in_r²SCAN": {"Mn": {"spin": 5, "highest_filled_level_eV": -4.55}, "Sr": {"spin": 0, "highest_filled_level_eV": -3.58}}, "energies_eV": [{"distance_Å": 0.25, "r²SCAN": 9804.5, "LDA": 9782.2, "PBE0": 9799.5, "ωB97M-V": 9805.1, "Hartree–Fock": 9815.3, "ZBL": 9957.3, "Kr–C": 9839.4, "Molière": 9836.6}, {"distance_Å": 0.3, "r²SCAN": 6500.9, "LDA": 6481.9, "PBE0": 6497.0, "ωB97M-V": 6501.9, "Hartree–Fock": 6511.8, "ZBL": 6458.5, "Kr–C": 6429.7, "Molière": 6653.2}, {"distance_Å": 0.35, "r²SCAN": 4347.9, "LDA": 4333.6, "PBE0": 4345.3, "ωB97M-V": 4349.3, "Hartree–Fock": 4355.4, "MP2": 4351.8, "CCSD(T)": 4352.6, "ZBL": 4372.4, "Kr–C": 4375.1, "Molière": 4709.6}, {"distance_Å": 0.4, "r²SCAN": 2987.7, "LDA": 2976.8, "PBE0": 2986.1, "ωB97M-V": 2989.6, "Hartree–Fock": 2994.0, "MP2": 2990.2, "CCSD(T)": 2991.2, "ZBL": 3060.9, "Kr–C": 3070.4, "Molière": 3442.5}, {"distance_Å": 0.45, "r²SCAN": 2137.1, "LDA": 2128.1, "PBE0": 2136.4, "ωB97M-V": 2139.3, "Hartree–Fock": 2144.2, "MP2": 2139.4, "CCSD(T)": 2140.6, "ZBL": 2201.2, "Kr–C": 2208.9, "Molière": 2575.2}, {"distance_Å": 0.5, "r²SCAN": 1571.6, "LDA": 1562.5, "PBE0": 1571.3, "ωB97M-V": 1573.4, "Hartree–Fock": 1582.0, "MP2": 1571.9, "CCSD(T)": 1574.6, "ZBL": 1618.2, "Kr–C": 1622.0, "Molière": 1959.7}, {"distance_Å": 0.6, "r²SCAN": 887.8, "LDA": 880.6, "PBE0": 887.5, "ωB97M-V": 889.4, "Hartree–Fock": 896.3, "MP2": 888.2, "CCSD(T)": 890.3, "ZBL": 921.1, "Kr–C": 919.2, "Molière": 1176.7}, {"distance_Å": 0.7, "r²SCAN": 523.4, "LDA": 518.1, "PBE0": 523.6, "ωB97M-V": 524.9, "Hartree–Fock": 531.3, "MP2": 523.9, "CCSD(T)": 525.7, "ZBL": 552.4, "Kr–C": 548.5, "Molière": 730.2}, {"distance_Å": 0.8, "r²SCAN": 305.8, "LDA": 301.2, "PBE0": 306.4, "ωB97M-V": 307.7, "Hartree–Fock": 315.5, "MP2": 305.3, "CCSD(T)": 308.1, "ZBL": 344.3, "Kr–C": 340.3, "Molière": 463.5}, {"distance_Å": 0.9, "r²SCAN": 181.5, "LDA": 177.5, "PBE0": 182.3, "ωB97M-V": 183.4, "Hartree–Fock": 191.3, "MP2": 180.8, "CCSD(T)": 183.8, "ZBL": 221.2, "Kr–C": 217.5, "Molière": 299.1}, {"distance_Å": 1.0, "r²SCAN": 112.4, "LDA": 108.9, "PBE0": 113.2, "ωB97M-V": 114.2, "Hartree–Fock": 122.3, "MP2": 111.2, "CCSD(T)": 114.7, "ZBL": 145.6, "Kr–C": 142.1, "Molière": 195.4}, {"distance_Å": 1.1, "r²SCAN": 70.4, "LDA": 67.25, "PBE0": 71.16, "ωB97M-V": 71.99, "Hartree–Fock": 80.23, "MP2": 69.0, "CCSD(T)": 72.55, "ZBL": 97.9, "Kr–C": 94.5, "Molière": 129.0}, {"distance_Å": 1.2, "r²SCAN": 44.66, "LDA": 41.7, "PBE0": 45.5, "ωB97M-V": 46.27, "Hartree–Fock": 54.89, "MP2": 42.73, "CCSD(T)": 46.83, "ZBL": 67.04, "Kr–C": 63.67, "Molière": 85.9}, {"distance_Å": 1.3, "r²SCAN": 28.55, "LDA": 25.76, "PBE0": 29.48, "ωB97M-V": 30.21, "Hartree–Fock": 38.28, "MP2": 26.23, "CCSD(T)": 30.69, "ZBL": 46.68, "Kr–C": 43.36, "Molière": 57.58}, {"distance_Å": 1.4, "r²SCAN": 18.38, "LDA": 15.74, "PBE0": 19.39, "ωB97M-V": 20.08, "Hartree–Fock": 27.44, "MP2": 16.87, "CCSD(T)": 20.48, "ZBL": 33.0, "Kr–C": 29.77, "Molière": 38.83}, {"distance_Å": 1.5, "r²SCAN": 12.04, "LDA": 9.547, "PBE0": 12.99, "ωB97M-V": 13.74, "Hartree–Fock": 20.29, "MP2": 10.87, "ZBL": 23.66, "Kr–C": 20.58, "Molière": 26.32}, {"distance_Å": 1.6, "r²SCAN": 7.91, "LDA": 5.787, "PBE0": 8.695, "ωB97M-V": 9.416, "Hartree–Fock": 15.53, "MP2": 7.341, "ZBL": 17.19, "Kr–C": 14.31, "Molière": 17.92}, {"distance_Å": 1.8, "r²SCAN": 3.516, "LDA": 1.789, "PBE0": 4.389, "ωB97M-V": 5.073, "Hartree–Fock": 9.663, "MP2": 3.579, "CCSD(T)": 5.466, "ZBL": 9.384, "Kr–C": 7.012, "Molière": 8.402}, {"distance_Å": 2.0, "r²SCAN": 1.791, "LDA": 0.492, "PBE0": 2.681, "ωB97M-V": 3.36, "Hartree–Fock": 6.372, "MP2": 4.899, "CCSD(T)": 3.738, "ZBL": 5.328, "Kr–C": 3.484, "Molière": 3.988}, {"distance_Å": 2.2, "r²SCAN": 1.023, "LDA": 0.075, "PBE0": 1.886, "ωB97M-V": 2.611, "Hartree–Fock": 4.156, "MP2": 3.693, "CCSD(T)": 2.953, "ZBL": 3.123, "Kr–C": 1.749, "Molière": 1.912}, {"distance_Å": 2.4, "r²SCAN": 0.647, "LDA": -0.011, "PBE0": 1.327, "ωB97M-V": 1.84, "Hartree–Fock": 2.804, "MP2": 2.634, "CCSD(T)": 2.169, "ZBL": 1.877, "Kr–C": 0.886, "Molière": 0.925}, {"distance_Å": 2.6, "r²SCAN": 0.238, "LDA": -0.182, "PBE0": 0.772, "ωB97M-V": 1.341, "Hartree–Fock": 1.934, "MP2": 1.738, "CCSD(T)": 1.596, "ZBL": 1.15, "Kr–C": 0.452, "Molière": 0.45}, {"distance_Å": 2.8, "r²SCAN": -0.045, "LDA": -0.35, "PBE0": 0.468, "ωB97M-V": 1.061, "Hartree–Fock": 1.252, "MP2": 1.262, "CCSD(T)": 1.093, "ZBL": 0.715, "Kr–C": 0.232, "Molière": 0.22}, {"distance_Å": 3.0, "r²SCAN": -0.153, "LDA": -0.366, "PBE0": 0.347, "ωB97M-V": 0.584, "Hartree–Fock": 0.844, "MP2": 0.553, "CCSD(T)": 0.578, "ZBL": 0.45, "Kr–C": 0.12, "Molière": 0.109}], "closest_approach": {"about": "The turning point of a head-on collision with that energy in the centre-of-mass frame, by interpolating each method's energies.", "values": [{"energy_eV": 1, "distance_Å": {"r²SCAN": 2.209, "LDA": 1.894, "PBE0": 2.508, "ωB97M-V": 2.831, "Hartree–Fock": 2.912, "MP2": 2.874, "CCSD(T)": 2.835, "ZBL": 2.658, "Kr–C": 2.364, "Molière": 2.378}, "formulas'_errors_in_%_of_r²SCAN's_distance": {"ZBL": 20.3, "Kr–C": 7.0, "Molière": 7.7}, "of_the_methods_but_Hartree–Fock": {"spread_in_%_of_r²SCAN's_distance": 44.4, "against_ZBL": "they disagree on the sign"}}, {"energy_eV": 3, "distance_Å": {"r²SCAN": 1.844, "LDA": 1.714, "PBE0": 1.948, "ωB97M-V": 2.087, "Hartree–Fock": 2.365, "MP2": 2.327, "CCSD(T)": 2.188, "ZBL": 2.215, "Kr–C": 2.043, "Molière": 2.077}, "formulas'_errors_in_%_of_r²SCAN's_distance": {"ZBL": 20.1, "Kr–C": 10.8, "Molière": 12.6}, "of_the_methods_but_Hartree–Fock": {"spread_in_%_of_r²SCAN's_distance": 33.3, "against_ZBL": "they disagree on the sign"}}, {"energy_eV": 10, "distance_Å": {"r²SCAN": 1.544, "LDA": 1.491, "PBE0": 1.564, "ωB97M-V": 1.583, "Hartree–Fock": 1.785, "MP2": 1.52, "ZBL": 1.778, "Kr–C": 1.7, "Molière": 1.754}, "formulas'_errors_in_%_of_r²SCAN's_distance": {"ZBL": 15.2, "Kr–C": 10.1, "Molière": 13.6}, "of_the_methods_but_Hartree–Fock": {"spread_in_%_of_r²SCAN's_distance": 6.0, "against_ZBL": "all stop the atoms closer together"}}, {"energy_eV": 30, "distance_Å": {"r²SCAN": 1.289, "LDA": 1.269, "PBE0": 1.296, "ωB97M-V": 1.302, "Hartree–Fock": 1.372, "MP2": 1.272, "CCSD(T)": 1.306, "ZBL": 1.428, "Kr–C": 1.398, "Molière": 1.466}, "formulas'_errors_in_%_of_r²SCAN's_distance": {"ZBL": 10.8, "Kr–C": 8.5, "Molière": 13.8}, "of_the_methods_but_Hartree–Fock": {"spread_in_%_of_r²SCAN's_distance": 2.9, "against_ZBL": "all stop the atoms closer together"}}, {"energy_eV": 100, "distance_Å": {"r²SCAN": 1.025, "LDA": 1.018, "PBE0": 1.027, "ωB97M-V": 1.029, "Hartree–Fock": 1.047, "MP2": 1.022, "CCSD(T)": 1.03, "ZBL": 1.095, "Kr–C": 1.086, "Molière": 1.162}, "formulas'_errors_in_%_of_r²SCAN's_distance": {"ZBL": 6.8, "Kr–C": 6.0, "Molière": 13.4}, "of_the_methods_but_Hartree–Fock": {"spread_in_%_of_r²SCAN's_distance": 1.2, "against_ZBL": "all stop the atoms closer together"}}, {"energy_eV": 300, "distance_Å": {"r²SCAN": 0.804, "LDA": 0.801, "PBE0": 0.804, "ωB97M-V": 0.805, "Hartree–Fock": 0.81, "MP2": 0.803, "CCSD(T)": 0.805, "ZBL": 0.83, "Kr–C": 0.828, "Molière": 0.899}, "formulas'_errors_in_%_of_r²SCAN's_distance": {"ZBL": 3.3, "Kr–C": 3.0, "Molière": 11.9}, "of_the_methods_but_Hartree–Fock": {"spread_in_%_of_r²SCAN's_distance": 0.5, "against_ZBL": "all stop the atoms closer together"}}, {"energy_eV": 1000, "distance_Å": {"r²SCAN": 0.578, "LDA": 0.577, "PBE0": 0.578, "ωB97M-V": 0.579, "Hartree–Fock": 0.58, "MP2": 0.578, "CCSD(T)": 0.579, "ZBL": 0.585, "Kr–C": 0.584, "Molière": 0.633}, "formulas'_errors_in_%_of_r²SCAN's_distance": {"ZBL": 1.1, "Kr–C": 1.1, "Molière": 9.5}, "of_the_methods_but_Hartree–Fock": {"spread_in_%_of_r²SCAN's_distance": 0.3, "against_ZBL": "all stop the atoms closer together"}}, {"energy_eV": 3000, "distance_Å": {"r²SCAN": 0.3994, "LDA": 0.3989, "PBE0": 0.3993, "ωB97M-V": 0.3995, "Hartree–Fock": 0.3997, "MP2": 0.3995, "CCSD(T)": 0.3996, "ZBL": 0.4029, "Kr–C": 0.4034, "Molière": 0.4233}, "formulas'_errors_in_%_of_r²SCAN's_distance": {"ZBL": 0.9, "Kr–C": 1.0, "Molière": 6.0}, "of_the_methods_but_Hartree–Fock": {"spread_in_%_of_r²SCAN's_distance": 0.2, "against_ZBL": "all stop the atoms closer together"}}]}, "momentum_transfer_cross_section": {"about": "The classical scattering integral of 1 − cos θ over the impact area, at that energy in the centre-of-mass frame, by our own quadrature. A calculated curve counts only where it's positive, so the pair's attraction is left out. The nuclear stopping is the energy that the moving atom loses to one at rest, integrated over the impact area, and so is that area times half its loss in a head-on collision. It's for the elements' mean masses, and leaves out electronic stopping.", "values": [{"energy_eV": 100, "area_Å²": {"r²SCAN": 3.79, "LDA": 3.74, "PBE0": 3.79, "ZBL": 4.43, "Kr–C": 4.34, "Molière": 4.9}, "formulas'_errors_in_%_of_r²SCAN's_area": {"ZBL": 16.8, "Kr–C": 14.5, "Molière": 29.3}, "nuclear_stopping": {"Mn on Sr": {"energy_in_the_laboratory_eV": 163, "eV_Å²": {"r²SCAN": 292.0, "ZBL": 341.0}}, "Sr on Mn": {"energy_in_the_laboratory_eV": 259, "eV_Å²": {"r²SCAN": 466.0, "ZBL": 544.0}}}}, {"energy_eV": 300, "area_Å²": {"r²SCAN": 2.39, "LDA": 2.37, "PBE0": 2.39, "ZBL": 2.62, "Kr–C": 2.6, "Molière": 3.04}, "formulas'_errors_in_%_of_r²SCAN's_area": {"ZBL": 9.8, "Kr–C": 9.0, "Molière": 27.5}, "nuclear_stopping": {"Mn on Sr": {"energy_in_the_laboratory_eV": 488, "eV_Å²": {"r²SCAN": 552.0, "ZBL": 606.0}}, "Sr on Mn": {"energy_in_the_laboratory_eV": 778, "eV_Å²": {"r²SCAN": 881.0, "ZBL": 967.0}}}}, {"energy_eV": 1000, "area_Å²": {"r²SCAN": 1.32, "LDA": 1.31, "PBE0": 1.32, "ZBL": 1.36, "Kr–C": 1.35, "Molière": 1.6}, "formulas'_errors_in_%_of_r²SCAN's_area": {"ZBL": 2.9, "Kr–C": 2.7, "Molière": 21.8}, "nuclear_stopping": {"Mn on Sr": {"energy_in_the_laboratory_eV": 1627, "eV_Å²": {"r²SCAN": 1020.0, "ZBL": 1040.0}}, "Sr on Mn": {"energy_in_the_laboratory_eV": 2595, "eV_Å²": {"r²SCAN": 1620.0, "ZBL": 1670.0}}}}, {"energy_eV": 3000, "area_Å²": {"r²SCAN": 0.663, "LDA": 0.661, "PBE0": 0.663, "ZBL": 0.674, "Kr–C": 0.676, "Molière": 0.773}, "formulas'_errors_in_%_of_r²SCAN's_area": {"ZBL": 1.7, "Kr–C": 1.9, "Molière": 16.5}, "nuclear_stopping": {"Mn on Sr": {"energy_in_the_laboratory_eV": 4881, "eV_Å²": {"r²SCAN": 1530.0, "ZBL": 1560.0}}, "Sr on Mn": {"energy_in_the_laboratory_eV": 7785, "eV_Å²": {"r²SCAN": 2450.0, "ZBL": 2490.0}}}}]}, "electronic_states": {"about": "In r²SCAN. The screening is the energy as a share of the bare nuclei's repulsion. The spin is the excess of electrons with one spin over those with the other, or 2S. Where S² is well over S(S + 1), the determinant mixes several spin states, and its spin needn't be the true ground state's. Other methods' spins are given where their lowest configuration's differs. A dipole is positive if the second atom's end is. The next configuration's energy is over the lowest's, and is given only where one that was run lies within 1 eV. It has to differ in its numbers of σ, π, δ or φ electrons, or of doubly filled orbitals.", "values": [{"distance_Å": 0.25, "screening": 0.179, "electrons": "26 σ, 25 π, 12 δ", "spin": 1, "S²": 0.76, "highest_filled_level_eV": -3.38, "dipole_D": 2.91, "starts_tried": 9}, {"distance_Å": 0.3, "screening": 0.143, "electrons": "26 σ, 25 π, 12 δ", "spin": 1, "S²": 0.76, "highest_filled_level_eV": -4.27, "dipole_D": 2.99, "spin_in_other_methods": {"Hartree–Fock": 3}, "next_configuration_eV": 0.57, "starts_tried": 12}, {"distance_Å": 0.35, "screening": 0.111, "electrons": "27 σ, 26 π, 10 δ", "spin": 5, "S²": 8.75, "highest_filled_level_eV": -4.64, "dipole_D": 3.18, "spin_in_other_methods": {"LDA": 1, "ωB97M-V": 1, "CCSD(T)": 1}, "next_configuration_eV": 0.07, "starts_tried": 20}, {"distance_Å": 0.4, "screening": 0.0874, "electrons": "27 σ, 26 π, 10 δ", "spin": 5, "S²": 8.75, "highest_filled_level_eV": -4.98, "dipole_D": 2.93, "starts_tried": 22}, {"distance_Å": 0.45, "screening": 0.0703, "electrons": "27 σ, 26 π, 10 δ", "spin": 5, "S²": 8.75, "highest_filled_level_eV": -4.61, "dipole_D": 2.08, "starts_tried": 17}, {"distance_Å": 0.5, "screening": 0.0574, "electrons": "27 σ, 28 π, 8 δ", "spin": 1, "S²": 0.76, "highest_filled_level_eV": -4.0, "dipole_D": -0.08, "next_configuration_eV": 0.97, "starts_tried": 9}, {"distance_Å": 0.6, "screening": 0.0389, "electrons": "27 σ, 28 π, 8 δ", "spin": 1, "S²": 0.75, "highest_filled_level_eV": -2.69, "dipole_D": -3.32, "starts_tried": 10}, {"distance_Å": 0.7, "screening": 0.0268, "electrons": "27 σ, 28 π, 8 δ", "spin": 1, "S²": 0.75, "highest_filled_level_eV": -2.48, "dipole_D": -4.08, "starts_tried": 8}, {"distance_Å": 0.8, "screening": 0.0179, "electrons": "27 σ, 28 π, 8 δ", "spin": 1, "S²": 0.76, "highest_filled_level_eV": -3.01, "dipole_D": 1.56, "starts_tried": 8}, {"distance_Å": 0.9, "screening": 0.0119, "electrons": "27 σ, 28 π, 8 δ", "spin": 1, "S²": 0.76, "highest_filled_level_eV": -4.75, "dipole_D": 0.36, "starts_tried": 8}, {"distance_Å": 1.0, "screening": 0.00822, "electrons": "28 σ, 27 π, 8 δ", "spin": 1, "S²": 0.75, "highest_filled_level_eV": -4.9, "dipole_D": -0.11, "next_configuration_eV": 0.38, "starts_tried": 8}, {"distance_Å": 1.1, "screening": 0.00566, "electrons": "28 σ, 28 π, 7 δ", "spin": 1, "S²": 0.75, "highest_filled_level_eV": -4.6, "dipole_D": -0.36, "next_configuration_eV": 0.43, "starts_tried": 13}, {"distance_Å": 1.2, "screening": 0.00392, "electrons": "28 σ, 28 π, 7 δ", "spin": 1, "S²": 0.75, "highest_filled_level_eV": -3.93, "dipole_D": -0.22, "next_configuration_eV": 0.91, "starts_tried": 14}, {"distance_Å": 1.3, "screening": 0.00271, "electrons": "28 σ, 28 π, 7 δ", "spin": 1, "S²": 0.75, "highest_filled_level_eV": -3.17, "dipole_D": 0.1, "spin_in_other_methods": {"Hartree–Fock": 3}, "starts_tried": 14}, {"distance_Å": 1.4, "screening": 0.00188, "electrons": "28 σ, 28 π, 7 δ", "spin": 1, "S²": 0.76, "highest_filled_level_eV": -2.64, "dipole_D": 0.57, "spin_in_other_methods": {"Hartree–Fock": 3}, "next_configuration_eV": 0.88, "starts_tried": 17}, {"distance_Å": 1.5, "screening": 0.00132, "electrons": "28 σ, 28 π, 7 δ", "spin": 1, "S²": 0.77, "highest_filled_level_eV": -2.29, "dipole_D": 1.17, "spin_in_other_methods": {"PBE0": 3, "ωB97M-V": 3, "Hartree–Fock": 3}, "next_configuration_eV": 0.26, "starts_tried": 19}, {"distance_Å": 1.6, "screening": 0.000925, "electrons": "29 σ, 28 π, 6 δ", "spin": 3, "S²": 3.82, "highest_filled_level_eV": -2.96, "dipole_D": 4.6, "spin_in_other_methods": {"MP2": 1}, "next_configuration_eV": 0.28, "starts_tried": 25}, {"distance_Å": 1.8, "screening": 0.000463, "electrons": "29 σ, 28 π, 6 δ", "spin": 3, "S²": 3.97, "highest_filled_level_eV": -3.43, "dipole_D": 4.81, "next_configuration_eV": 0.88, "starts_tried": 16}, {"distance_Å": 2.0, "screening": 0.000262, "electrons": "29 σ, 28 π, 6 δ", "spin": 3, "S²": 4.28, "highest_filled_level_eV": -3.16, "dipole_D": 4.63, "next_configuration_eV": 0.67, "starts_tried": 18}, {"distance_Å": 2.2, "screening": 0.000164, "electrons": "29 σ, 28 π, 6 δ", "spin": 3, "S²": 4.67, "highest_filled_level_eV": -2.79, "dipole_D": 4.65, "spin_in_other_methods": {"Hartree–Fock": 7, "MP2": 5}, "next_configuration_eV": 0.53, "starts_tried": 18}, {"distance_Å": 2.4, "screening": 0.000114, "electrons": "29 σ, 28 π, 6 δ", "spin": 3, "S²": 5.02, "highest_filled_level_eV": -2.5, "dipole_D": 5.19, "spin_in_other_methods": {"PBE0": 5, "ωB97M-V": 5, "Hartree–Fock": 7, "MP2": 7, "CCSD(T)": 5}, "next_configuration_eV": 0.12, "starts_tried": 19}, {"distance_Å": 2.6, "screening": 4.53e-05, "electrons": "30 σ, 27 π, 6 δ", "spin": 5, "S²": 9.16, "highest_filled_level_eV": -3.2, "dipole_D": 0.95, "spin_in_other_methods": {"MP2": 7}, "next_configuration_eV": 0.27, "starts_tried": 20}, {"distance_Å": 2.8, "screening": -9.21e-06, "electrons": "30 σ, 27 π, 6 δ", "spin": 5, "S²": 9.26, "highest_filled_level_eV": -2.99, "dipole_D": 1.13, "spin_in_other_methods": {"Hartree–Fock": 7, "MP2": 7}, "next_configuration_eV": 0.38, "starts_tried": 22}, {"distance_Å": 3.0, "screening": -3.37e-05, "electrons": "30 σ, 27 π, 6 δ", "spin": 5, "S²": 9.34, "highest_filled_level_eV": -2.73, "dipole_D": 1.35, "spin_in_other_methods": {"Hartree–Fock": 7}, "next_configuration_eV": 0.26, "starts_tried": 20}]}, "convergence_with_the_basis": [{"distance_Å": 0.4, "r²SCAN_eV": {"double_zeta": 3021.6, "triple_zeta": 2987.7, "quadruple_zeta": 2985.6}, "triple_over_quadruple_in_%": 0.1}, {"distance_Å": 0.8, "r²SCAN_eV": {"double_zeta": 308.8, "triple_zeta": 305.8, "quadruple_zeta": 305.1}, "triple_over_quadruple_in_%": 0.2}, {"distance_Å": 1.3, "r²SCAN_eV": {"double_zeta": 29.03, "triple_zeta": 28.55, "quadruple_zeta": 28.41}, "triple_over_quadruple_in_%": 0.5}, {"distance_Å": 1.8, "r²SCAN_eV": {"double_zeta": 3.563, "triple_zeta": 3.516, "quadruple_zeta": 3.471}, "triple_over_quadruple_in_%": 1.3}], "against_VASP": {"about": "How close VASP's PAW files can come. These are other runs than those above: r²SCAN without spin and with Fermi smearing of 0.3 eV, for the pair and its atoms, so that both codes treat spin and occupations alike. The values are free energies. VASP had its PBE-made files, a cubic box of 11 Å and the stated cutoff. Its error is against PySCF with all electrons, and includes those of its frozen cores, its overlapping spheres, its cutoff and its box, and that of PySCF's basis. The box's reached 3.5% in tests with Cs, at 3 eV. VASP's error is given as a percentage only where the all-electron repulsion is over 3 eV. A null is a run that didn't converge or finish, as VASP's may not where its spheres overlap far.", "values": [{"distance_Å": 0.9, "all_electrons_eV": 177.0, "VASP_eV": {"Mn and Sr_sv at 400 eV": 146.0, "Mn_pv and Sr_sv at 400 eV": 224.1, "Mn_sv_GW and Sr_sv_GW at 900 eV": 224.3}, "error_in_%": {"Mn and Sr_sv at 400 eV": -17.5, "Mn_pv and Sr_sv at 400 eV": 26.6, "Mn_sv_GW and Sr_sv_GW at 900 eV": 26.7}}, {"distance_Å": 1.0, "all_electrons_eV": 107.5, "VASP_eV": {"Mn and Sr_sv at 400 eV": 91.59, "Mn_pv and Sr_sv at 400 eV": 145.1, "Mn_sv_GW and Sr_sv_GW at 900 eV": 140.1}, "error_in_%": {"Mn and Sr_sv at 400 eV": -14.8, "Mn_pv and Sr_sv at 400 eV": 35.0, "Mn_sv_GW and Sr_sv_GW at 900 eV": 30.3}}, {"distance_Å": 1.1, "all_electrons_eV": 65.58, "VASP_eV": {"Mn and Sr_sv at 400 eV": 59.09, "Mn_pv and Sr_sv at 400 eV": 95.68, "Mn_sv_GW and Sr_sv_GW at 900 eV": 85.27}, "error_in_%": {"Mn and Sr_sv at 400 eV": -9.9, "Mn_pv and Sr_sv at 400 eV": 45.9, "Mn_sv_GW and Sr_sv_GW at 900 eV": 30.0}}, {"distance_Å": 1.2, "all_electrons_eV": 39.99, "VASP_eV": {"Mn and Sr_sv at 400 eV": 39.56, "Mn_pv and Sr_sv at 400 eV": 61.16, "Mn_sv_GW and Sr_sv_GW at 900 eV": 50.09}, "error_in_%": {"Mn and Sr_sv at 400 eV": -1.1, "Mn_pv and Sr_sv at 400 eV": 52.9, "Mn_sv_GW and Sr_sv_GW at 900 eV": 25.2}}, {"distance_Å": 1.3, "all_electrons_eV": 23.94, "VASP_eV": {"Mn and Sr_sv at 400 eV": 25.99, "Mn_pv and Sr_sv at 400 eV": 36.64, "Mn_sv_GW and Sr_sv_GW at 900 eV": 28.05}, "error_in_%": {"Mn and Sr_sv at 400 eV": 8.6, "Mn_pv and Sr_sv at 400 eV": 53.1, "Mn_sv_GW and Sr_sv_GW at 900 eV": 17.2}}, {"distance_Å": 1.4, "all_electrons_eV": 13.77, "VASP_eV": {"Mn and Sr_sv at 400 eV": 15.97, "Mn_pv and Sr_sv at 400 eV": 20.48, "Mn_sv_GW and Sr_sv_GW at 900 eV": 14.95}, "error_in_%": {"Mn and Sr_sv at 400 eV": 16.0, "Mn_pv and Sr_sv at 400 eV": 48.7, "Mn_sv_GW and Sr_sv_GW at 900 eV": 8.5}}, {"distance_Å": 1.5, "all_electrons_eV": 7.396, "VASP_eV": {"Mn and Sr_sv at 400 eV": 9.084, "Mn_pv and Sr_sv at 400 eV": 10.68, "Mn_sv_GW and Sr_sv_GW at 900 eV": 7.523}, "error_in_%": {"Mn and Sr_sv at 400 eV": 22.8, "Mn_pv and Sr_sv at 400 eV": 44.4, "Mn_sv_GW and Sr_sv_GW at 900 eV": 1.7}}, {"distance_Å": 1.6, "all_electrons_eV": 3.491, "VASP_eV": {"Mn and Sr_sv at 400 eV": 4.655, "Mn_pv and Sr_sv at 400 eV": 5.096, "Mn_sv_GW and Sr_sv_GW at 900 eV": 3.404}, "error_in_%": {"Mn and Sr_sv at 400 eV": 33.3, "Mn_pv and Sr_sv at 400 eV": 46.0, "Mn_sv_GW and Sr_sv_GW at 900 eV": -2.5}}, {"distance_Å": 1.8, "all_electrons_eV": -0.115, "VASP_eV": {"Mn and Sr_sv at 400 eV": 0.36, "Mn_pv and Sr_sv at 400 eV": 0.377, "Mn_sv_GW and Sr_sv_GW at 900 eV": -0.139}}, {"distance_Å": 2.0, "all_electrons_eV": -1.19, "VASP_eV": {"Mn and Sr_sv at 400 eV": -1.022, "Mn_pv and Sr_sv at 400 eV": -0.999, "Mn_sv_GW and Sr_sv_GW at 900 eV": -1.19}}, {"distance_Å": 2.2, "all_electrons_eV": -1.532, "VASP_eV": {"Mn and Sr_sv at 400 eV": -1.487, "Mn_pv and Sr_sv at 400 eV": -1.464, "Mn_sv_GW and Sr_sv_GW at 900 eV": -1.539}}]}, "notes_on_the_results": {"doubts": ["CCSD(T) isn't given at 1.5, 1.6 Å, where its two bases seem to have ended in unlike determinants.", "At 1.8, 2, 2.2, 2.4, 2.6 Å a coupled-cluster amplitude is over 0.25, so one determinant describes the pair poorly, and MP2 and CCSD(T) are less sure there.", "At 1.3, 1.4, 1.8 Å MP2 is over 1.5 eV and over 10% from CCSD(T), so its second order isn't enough there."]}, "run_times": ["a free atom's levels in PySCF, in r²SCAN and then Hartree–Fock, to choose its frozen core, 2 runs (1 atoms): 3 to 7 s each on 16 vCPUs (AMD EPYC).", "all-electron runs of a free atom in PySCF: a search of its configurations in r²SCAN, and then LDA, PBE0, ωB97M-V, Hartree–Fock, MP2 and CCSD(T), 2 runs (1 atoms): 37 to 43 s each on 16 vCPUs (AMD EPYC).", "all-electron runs of the pair at each distance in PySCF: a search of its configurations in r²SCAN, and then LDA, PBE0, ωB97M-V, Hartree–Fock, MP2 and CCSD(T) (2 atoms): 8,272 s on 32 vCPUs (Intel Xeon).", "a search of the pair's configurations, in all-electron Hartree–Fock in PySCF (2 atoms): 4,772 s on 16 vCPUs (Intel Xeon).", "all-electron runs of a free atom in PySCF, from each high-spin filling of its s and d orbitals: r²SCAN, LDA, PBE0, ωB97M-V, Hartree–Fock, MP2 and CCSD(T) (1 atoms): 79 s on 16 vCPUs (Intel Xeon).", "all-electron r²SCAN single points without spin in PySCF, of the pair and its atoms (2 atoms): 184 s on 16 vCPUs (AMD EPYC)."]}